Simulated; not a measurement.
{"reaction": "[Mn(H₂O)₆]²⁺ + C₂H₆O₇P₂²⁻ ⇌ [Mn(C₂H₆O₇P₂)(H₂O)₄] + 2 H₂O", "what": "Binding of C₂H₆O₇P₂²⁻, to give Mn(II) with 1 × 1-hydroxyethane-1,1-diphosphonate, at a net charge of 0", "ligand": {"name": "1-hydroxyethane-1,1-diphosphonate", "as_a_neutral_molecule": "C₂H₈O₇P₂", "SMILES_without_its_movable_protons,_and_with_its_donors_numbered": "[O-:1]P([O-:2])(=[O:3])C(C)([O-:7])P([O-:4])([O-:5])=[O:6]"}, "about": "An equilibrium in water at 25 °C and infinite dilution, of the sort that decides what wet etches, cleans and polishes dissolve and keep in solution. A complex here has one central atom, and is given in its lowest form found, with whatever number of bound waters that has. Ions and ligands are crossed to fill series, so many of these species would really precipitate, polymerise or react further, or form too slowly to be seen, and none of that is considered.", "series": ["Binding of C₂H₆O₇P₂²⁻, to give M(II) with 1 × 1-hydroxyethane-1,1-diphosphonate, at a net charge of 0", "Binding of L, with a charge of −2, to give Mn(II) with 1 × L, at a net charge of 0", "Binding of C₂H₆O₇P₂²⁻, to give Mn(II) with n × 1-hydroxyethane-1,1-diphosphonate, at a net charge of +2 − 2n"], "method": {"solvent": "There are two models of the water, both inside a continuum. The fuller one gives each solute 12 explicit outer waters, beyond any that are bound to its centre. The other has no outer waters. The continuum has no hydrogen bonds, and hydrates small or highly charged ions too weakly, so without outer waters a reaction that neutralises charge is often too favourable by many powers of ten.", "structures": "The learned potential OrbMol-v2, with a cheap continuum and corrections from DFT, searched the number of bound waters, the donors, the protons' places, the shape and the conformation. The lowest forms were then relaxed in B3LYP-D4 by PySCF, in C-PCM water with SMD's radii, with def2-SVP on H to F, def2-TZVP on heavier atoms (less the main groups' f functions), and diffuse functions on N, chalcogens and halogens. They were ranked by their free energy in ωB97M-V, the main method, less 8 kJ/mol for each bound water, which is our estimate of its gain from outer waters. The lowest was given outer waters, as were any close second and any likely form with one or two more bound waters, which may last only among outer ones. The lowest of those was then taken, by that method and the potential's vibrations, or by DFT's own where those were in doubt. It's used in every method. The model with no outer waters uses the form from which that cluster was begun, which needn't be its own lowest. Except under its clusters, a species is described below as it is with no outer waters.", "outer_waters": "The learned potential searched about 250 arrangements of the outer waters on that form, and B3LYP-D4 relaxed the whole of the likeliest cluster in which the solute keeps its protons and ligands. Its vibrations are from one-sided differences of DFT's forces, less the potential's estimate of their anharmonic error. A solute X has the chemical potential of X(H₂O)₁₂, less that of (H₂O)₁₂ at a twelfth of the liquid's concentration. One minimum so stands for the liquid's many arrangements. Bound waters may come off as it relaxes, which leaves more than 12 outer ones, and those further ones are subtracted at water's own chemical potential. The solute's conformation isn't searched again among the waters, so it may keep an inner hydrogen bond that they would really open. A free ligand, or an ion with only water's ligands, usually has the mean of two or three independent searches. Any CCSD(T) value with outer waters is ωB97M-V's, plus what CCSD(T) changes in the reaction without them, in which each proton is for this counted as H₃O⁺ less H₂O. There is none if a species has another form among the waters.", "free_energies": "All methods share the terms for nuclear motion: a rigid rotor with B3LYP-D4's unscaled harmonic vibrations, from differences of its forces, with Grimme's free-rotor entropy for modes under about 100 cm⁻¹. Small imaginary wavenumbers, which waters' nearly free turns often give, count as real. The terms include the spin's multiplicity and the symmetry number, which for a complex and its clusters is that of its donors on the nearest ideal polyhedron, halved if it's chiral and its ligand isn't. A linear complex has the whole molecule's, if that is larger. Other forms, conformers and orbital degeneracy aren't counted. Solutes are at 1 mol/L, and water is the pure liquid.", "open_forms": "Where one of the free ligand's lowest forms was closed by a hydrogen bond from an acidic OH, its open conformers were searched too, and the lowest was also given outer waters, unless it lay far higher.", "energies": "Final energies are single points by PySCF, in the def2-TZVPD basis with density fitting, in SMD's continuum of water at 25 °C, with SMD18's radii for Br and I and at least 2 Å for each metal. Elements past Kr have def2's scalar-relativistic core potentials, and there is no other relativity, no spin–orbit coupling and no counterpoise correction. The second continuum is C-PCM, with 1.2 times the van der Waals radii (1.32 Å for H, and at least 2.4 Å for metals) and no surface tensions. The values in a vacuum are on the same structures. There most ions with two or more negative charges don't bind their last electrons, which only the basis holds in. Open shells are unrestricted. Several fillings of the centre's open shell were tried where its levels lie close.", "water": "With outer waters, a water molecule's chemical potential is the step from (H₂O)₁₂ to (H₂O)₁₃, by the means of about 16 searches of each. Without them, it's that of one molecule in the continuum, at 55.34 mol/L.", "properties": "Charges, spins and Wiberg's bond orders are of ωB97M-V's orbitals in SMD, in intrinsic atomic orbitals that are built on the free atoms' Hartree–Fock orbitals. The frontier levels are that calculation's too, where the lowest empty one is often a diffuse state, and the dipole is about the centre of mass.", "tests": "Of 464 species that were searched again with twice the starts, 13 came out over 14 kJ/mol lower with outer waters, which is 2.5 powers of ten in a constant, and 13 as much higher. The largest fall was 25 kJ/mol. Of 925 searches of outer waters on ions that had several, 1 ended over 25 kJ/mol above their middle one, or the lower of two. Such a stray is left out, but wouldn't be noticed in a complex with a ligand, which nearly always has only one. In 189 reactions with no outer waters, ωB97M-V/def2-QZVPPD was 2.9 kJ/mol from the main method on average (4.2% of their free energies' mean size). In 189 reactions with no outer waters, ωB97M-V by Psi4 was 0.9 kJ/mol from the main method on average (1.3% of their free energies' mean size).", "runs": "The runs below include those on rival forms, whose warnings needn't apply to the forms that are used."}, "results": [{"model": "with 12 outer waters", "equation": "[Mn(H₂O)₆]²⁺ + C₂H₆O₇P₂²⁻ ⇌ [Mn(C₂H₆O₇P₂)(H₂O)₄] + 2 H₂O", "known_error": "Against 553 binding constants that were measured, or follow from measured constants, ωB97M-V's values with 12 outer waters were 2.5 powers of ten off on average (50% of their mean size), with a mean error of +1.8. The other methods' average misses were: PBE0-D3(BJ) 3.3, r²SCAN-D4 2.9, CCSD(T) 2.5 (on 131). Between like-charged cases that differ only in the ion or the ligand, the 2741 changes were off by 67% of their measured mean size, and 92% of the 1754 of a power of ten or more had the right sign. Within one oxidation state, the 2708 changes were off by 67% of their measured mean size, and 92% of the 1736 of a power of ten or more had the right sign. The check of ωB97M-V, whose marks were 2 powers of ten, 50% and 85%, was missed. For the 172 with a ligand that we class, like this one, as binding by two donors, the mean error was +2.3, with a standard deviation of 1.8. For the 77 with this case's charges, the mean error was +2.1, with a standard deviation of 2.1. For the 22 with this ion, the mean error was +1.9, with a standard deviation of 3.3. For the 5 with this ligand, the mean error was +2.5, with a standard deviation of 1.8.", "scatter": "Independent searches of one solute's outer waters scatter by about 6 kJ/mol, which here is a standard deviation of about 1.4 in the value.", "log₁₀ K of binding": {"ωB97M-V": 5.7, "PBE0-D3(BJ)": 7.3, "r²SCAN-D4": 6.3}, "agreement": "The 3 methods agree in sign, and span 1.6, or 28% of ωB97M-V's value. They share the structures and the model of the water, whose errors aren't in that spread."}, {"model": "with no outer waters", "equation": "[Mn(H₂O)₆]²⁺ + C₂H₆O₇P₂²⁻ ⇌ [Mn(C₂H₆O₇P₂)(H₂O)₄] + 2 H₂O", "known_error": "Against 553 binding constants that were measured, or follow from measured constants, ωB97M-V's values with no outer waters were 9.3 powers of ten off on average (185% of their mean size), with a mean error of +9.3. The other methods' average misses were: PBE0-D3(BJ) 10.0, r²SCAN-D4 10.1, LC-ωPBE-D3(BJ) 10.4, CCSD(T) 9.1 (on 188). Between like-charged cases that differ only in the ion or the ligand, the 2741 changes were off by 121% of their measured mean size, and 93% of the 1754 of a power of ten or more had the right sign. Within one oxidation state, the 2708 changes were off by 120% of their measured mean size, and 93% of the 1736 of a power of ten or more had the right sign. The check of ωB97M-V, whose marks were 2 powers of ten, 50% and 85%, was missed. For the 172 with a ligand that we class, like this one, as binding by two donors, the mean error was +9.8, with a standard deviation of 4.6. For the 77 with this case's charges, the mean error was +10.2, with a standard deviation of 3.4. For the 22 with this ion, the mean error was +7.7, with a standard deviation of 5.3. For the 5 with this ligand, the mean error was +17.5, with a standard deviation of 4.3.", "log₁₀ K of binding": {"ωB97M-V": 14.2, "PBE0-D3(BJ)": 15.2, "r²SCAN-D4": 14.8, "LC-ωPBE-D3(BJ)": 15.2}, "agreement": "The 4 methods agree in sign, and span 1.0, or 7% of ωB97M-V's value. They share the structures and the model of the water, whose errors aren't in that spread.", "in_another_continuum": {"ωB97M-V in C-PCM": 22.3}}], "free_energy's_parts_kJ_per_mol": {"ωB97M-V energy in a vacuum": -1600.1, "ωB97M-V SMD solvation": 1512.7, "B3LYP-D4 nuclear motion, with spin and symmetry": 6.5, "total with no outer waters": -81.0, "ωB97M-V change to the model with outer waters": 48.7, "total with 12 outer waters": -32.3}, "species": [{"species": "[Mn(H₂O)₆]²⁺", "spin": "sextet", "spins_tried": ["sextet"], "ωB97M-V_⟨S²⟩": 8.752, "coordination_number": 6, "shape": "octahedral", "bonds_to_the_centre": [{"donor": "H₂O", "B3LYP-D4_lengths_Å": [2.21, 2.212, 2.213, 2.213, 2.215, 2.215], "ωB97M-V_bond_orders": [0.15, 0.15, 0.15, 0.15, 0.15, 0.15]}], "ωB97M-V_charges_e": {"Mn": 1.48, "H₂O, on average": 0.09}, "ωB97M-V_spin_on_the_centre": 4.81, "most_positive_proton": {"on": "O", "ωB97M-V_charge_e": 0.435, "B3LYP-D4_bond_length_Å": 0.971}, "ωB97M-V_levels_eV": {"highest filled": -10.016, "lowest empty": 0.285}, "ωB97M-V_dipole_D": 3.4, "ωB97M-V_SMD_solvation_energy_kJ_per_mol": -900.8, "B3LYP-D4_zero_point_energy_kJ_per_mol": 376.2, "symmetry_number": 24, "searched": {"relaxations by the learned potential": 264, "constitutions ranked by DFT": 10, "forms that DFT began to relax": 6}, "other_forms": [{"form": "[Mn(H₂O)₇]²⁺", "spin": "sextet", "shape": "capped trigonal prismatic", "donors": {"H₂O": 7}, "free_energy_above_it_with_no_outer_waters_kJ_per_mol": {"ωB97M-V": 15.7, "PBE0-D3(BJ)": 20.6, "r²SCAN-D4": 13.2, "LC-ωPBE-D3(BJ)": 22.6}}, {"form": "[Mn(H₂O)₅]²⁺", "spin": "sextet", "shape": "trigonal bipyramidal", "donors": {"H₂O": 5}, "free_energy_above_it_with_no_outer_waters_kJ_per_mol": {"ωB97M-V": 18.7, "PBE0-D3(BJ)": 15.2, "r²SCAN-D4": 19.7, "LC-ωPBE-D3(BJ)": 13.6}}], "forms_compared_with_outer_waters": {"about": "Each is from its own search, and as DFT left it. Their free energies are by ωB97M-V and the learned potential's vibrations, and are unsure by about 10 kJ/mol. ", "forms": [{"form": "[Mn(H₂O)₆]²⁺", "spin": "sextet", "shape": "octahedral", "donors": {"H₂O": 6}, "free_energy_kJ_per_mol": 0}, {"form": "[Mn(H₂O)₇]²⁺", "spin": "sextet", "shape": "capped trigonal prismatic", "donors": {"H₂O": 7}, "free_energy_kJ_per_mol": 14}]}, "its_clusters_with_outer_waters": [{"hydrogen_bonds_given_to_the_outer_waters": 12, "hydrogen_bonds_taken_from_them": 3, "ωB97M-V_charge_on_them_e": 0.6, "B3LYP-D4_bonds_to_the_centre_Å": {"H₂O": [2.188, 2.193, 2.224, 2.242, 2.256, 2.274]}, "ωB97M-V_chemical_potential_less_that_with_no_outer_waters_kJ_per_mol": -12.7}, {"hydrogen_bonds_given_to_the_outer_waters": 12, "hydrogen_bonds_taken_from_them": 4, "ωB97M-V_charge_on_them_e": 0.56, "B3LYP-D4_bonds_to_the_centre_Å": {"H₂O": [2.191, 2.219, 2.229, 2.239, 2.254, 2.256]}, "ωB97M-V_chemical_potential_less_that_with_no_outer_waters_kJ_per_mol": -19.8}]}, {"species": "C₂H₆O₇P₂²⁻", "spin": "singlet", "the_ligands'_movable_protons_are_on": {"phosphoryl O": 2, "alcohol O": 1}, "most_positive_proton": {"on": "O", "ωB97M-V_charge_e": 0.421, "B3LYP-D4_bond_length_Å": 0.972}, "ωB97M-V_most_negative_donor's_charge_e": -1.14, "ωB97M-V_levels_eV": {"highest filled": -9.209, "lowest empty": 0.97}, "ωB97M-V_dipole_D": 12.96, "ωB97M-V_SMD_solvation_energy_kJ_per_mol": -886.7, "B3LYP-D4_zero_point_energy_kJ_per_mol": 276.3, "symmetry_number": 1, "searched": {"relaxations by the learned potential": 528, "constitutions ranked by DFT": 3, "forms that DFT began to relax": 5}, "other_forms": [{"form": "C₂H₆O₇P₂²⁻", "spin": "singlet", "the_ligands'_movable_protons_are_on": {"phosphoryl O": 2, "alcohol O": 1}, "conformation": "closed by a hydrogen bond from an acidic OH to another of its oxygens", "free_energy_above_it_with_no_outer_waters_kJ_per_mol": {"ωB97M-V": -16.5, "PBE0-D3(BJ)": -21.4, "r²SCAN-D4": -20.1, "LC-ωPBE-D3(BJ)": -18.7}}], "forms_compared_with_outer_waters": {"about": "Each is from its own search, and as DFT left it. Their free energies are by ωB97M-V and the learned potential's vibrations, and are unsure by about 10 kJ/mol. ", "forms": [{"form": "C₂H₆O₇P₂²⁻", "spin": "singlet", "the_ligands'_movable_protons_are_on": {"phosphoryl O": 2, "alcohol O": 1}, "free_energy_kJ_per_mol": 0}, {"form": "C₂H₆O₇P₂²⁻", "spin": "singlet", "the_ligands'_movable_protons_are_on": {"phosphoryl O": 2, "alcohol O": 1}, "conformation": "closed by a hydrogen bond from an acidic OH to another of its oxygens", "free_energy_kJ_per_mol": 5}]}, "its_clusters_with_outer_waters": [{"hydrogen_bonds_given_to_the_outer_waters": 3, "hydrogen_bonds_taken_from_them": 12, "ωB97M-V_charge_on_them_e": -0.51, "ωB97M-V_chemical_potential_less_that_with_no_outer_waters_kJ_per_mol": -48.8}, {"hydrogen_bonds_given_to_the_outer_waters": 3, "hydrogen_bonds_taken_from_them": 10, "ωB97M-V_charge_on_them_e": -0.44, "ωB97M-V_chemical_potential_less_that_with_no_outer_waters_kJ_per_mol": -50.6}, {"hydrogen_bonds_given_to_the_outer_waters": 2, "hydrogen_bonds_taken_from_them": 11, "ωB97M-V_charge_on_them_e": -0.51, "ωB97M-V_chemical_potential_less_that_with_no_outer_waters_kJ_per_mol": -40.6}]}, {"species": "[Mn(C₂H₆O₇P₂)(H₂O)₄]", "spin": "sextet", "spins_tried": ["sextet"], "ωB97M-V_⟨S²⟩": 8.752, "coordination_number": 6, "shape": "octahedral", "opposite_each_other": ["H₂O and H₂O", "H₂O and phosphoryl O of C₂H₆O₇P₂", "H₂O and phosphoryl O of C₂H₆O₇P₂"], "bonds_to_the_centre": [{"donor": "phosphoryl O of C₂H₆O₇P₂", "B3LYP-D4_lengths_Å": [2.167, 2.181], "ωB97M-V_bond_orders": [0.18, 0.17]}, {"donor": "H₂O", "B3LYP-D4_lengths_Å": [2.22, 2.234, 2.238, 2.245], "ωB97M-V_bond_orders": [0.15, 0.14, 0.15, 0.15]}], "ωB97M-V_charges_e": {"Mn": 1.45, "C₂H₆O₇P₂": -1.62, "H₂O, on average": 0.04}, "ωB97M-V_spin_on_the_centre": 4.8, "the_ligands'_movable_protons_are_on": {"phosphoryl O": 2, "alcohol O": 1}, "most_positive_proton": {"on": "O", "ωB97M-V_charge_e": 0.434, "B3LYP-D4_bond_length_Å": 0.973}, "ωB97M-V_levels_eV": {"highest filled": -9.28, "lowest empty": 0.535}, "ωB97M-V_dipole_D": 13.99, "ωB97M-V_SMD_solvation_energy_kJ_per_mol": -213.2, "B3LYP-D4_zero_point_energy_kJ_per_mol": 536.6, "symmetry_number": 2, "searched": {"relaxations by the learned potential": 308, "constitutions ranked by DFT": 32, "forms that DFT began to relax": 9}, "other_forms": [{"form": "[Mn(C₂H₆O₇P₂)(H₂O)₅]", "spin": "sextet", "shape": "octahedral", "donors": {"phosphoryl O of C₂H₆O₇P₂": 1, "H₂O": 5}, "the_ligands'_movable_protons_are_on": {"phosphoryl O": 2, "alcohol O": 1}, "free_energy_above_it_with_no_outer_waters_kJ_per_mol": {"ωB97M-V": 22.3, "PBE0-D3(BJ)": 18.7, "r²SCAN-D4": 17.6, "LC-ωPBE-D3(BJ)": 23.8}}, {"form": "[Mn(C₂H₆O₇P₂)(H₂O)₃]", "spin": "sextet", "shape": "trigonal bipyramidal", "donors": {"phosphoryl O of C₂H₆O₇P₂": 2, "H₂O": 3}, "the_ligands'_movable_protons_are_on": {"phosphoryl O": 2, "alcohol O": 1}, "free_energy_above_it_with_no_outer_waters_kJ_per_mol": {"ωB97M-V": 12.5, "PBE0-D3(BJ)": 9.7, "r²SCAN-D4": 15.7, "LC-ωPBE-D3(BJ)": 5.1}}], "B3LYP-D4_harmonic_wavenumbers_cm⁻¹": "38 49 51 62 73 84 86 92 96 127 129 144 153 158 183 188 194 211 227 230 248 263 269 280 285 293 299 303 319 325 333 342 356 359 389 400 436 451 468 469 492 494 515 522 532 538 624 784 814 826 847 863 924 967 974 1034 1057 1081 1116 1136 1159 1163 1332 1386 1434 1449 1574 1575 1592 1596 3043 3127 3150 3262 3324 3672 3738 3750 3753 3753 3805 3805 3829 3830", "B3LYP-D4_atoms_Å": "Mn 0.000 0.000 0.000; O 1.817 -1.176 -0.264; P 1.772 -2.526 -0.943; O 3.310 -2.941 -1.135; O 1.013 -2.614 -2.242; C 0.996 -3.774 0.200; C 2.020 -4.577 0.999; O 0.216 -4.686 -0.592; P -0.180 -2.894 1.338; O -0.956 -1.873 0.522; O 0.501 -2.372 2.571; O -1.173 -4.066 1.819; H 2.649 -5.164 0.315; H 2.664 -3.913 1.590; H 1.507 -5.268 1.685; O 0.539 0.288 2.160; O 0.973 1.948 -0.434; O -0.386 -0.291 -2.185; O -1.978 1.013 0.230; H 3.453 -3.742 -1.668; H -0.017 -4.232 -1.423; H -1.599 -4.538 1.082; H 0.605 -0.651 2.484; H 1.414 0.679 2.308; H 0.847 2.671 0.202; H 0.793 2.335 -1.305; H 0.040 -1.162 -2.395; H -1.320 -0.386 -2.427; H -1.963 1.930 0.549; H -2.608 0.552 0.807", "its_clusters_with_outer_waters": [{"hydrogen_bonds_given_to_the_outer_waters": 8, "hydrogen_bonds_taken_from_them": 7, "ωB97M-V_charge_on_them_e": 0.17, "B3LYP-D4_bonds_to_the_centre_Å": {"phosphoryl O of C₂H₆O₇P₂": [2.183, 2.189], "H₂O": [2.2, 2.214, 2.246, 2.272]}, "ωB97M-V_chemical_potential_less_that_with_no_outer_waters_kJ_per_mol": -32.3}], "the_first_cluster's_B3LYP-D4_atoms_Å": "Mn 0.000 0.000 0.000; O 1.690 -1.361 -0.288; P 1.569 -2.800 -0.765; O 3.009 -3.420 -0.942; O 0.723 -2.964 -2.016; C 0.736 -3.840 0.536; C 1.677 -4.829 1.220; O -0.320 -4.570 -0.124; P -0.057 -2.718 1.787; O -0.900 -1.702 1.029; O 0.965 -2.144 2.730; O -1.010 -3.665 2.643; H 2.097 -5.523 0.479; H 2.502 -4.306 1.721; H 1.123 -5.410 1.972; O 0.929 0.521 2.007; O 1.042 1.654 -1.039; O -0.795 -0.697 -1.982; O -1.772 1.211 0.482; H 3.596 -2.885 -1.589; H -0.400 -4.207 -1.029; H -1.783 -4.058 2.149; H 0.982 -0.355 2.457; H 1.866 0.831 1.890; H 1.243 2.453 -0.495; H 0.526 1.947 -1.820; H -0.347 -1.561 -2.154; H -1.778 -0.867 -1.972; H -2.274 1.586 -0.282; H -1.527 1.954 1.074; O 1.663 3.630 0.741; H 0.895 3.557 1.357; H 1.763 4.571 0.537; O 3.673 -1.594 2.450; H 2.719 -1.830 2.499; H 3.671 -0.650 2.231; O -3.081 1.925 -1.791; H -3.621 2.721 -1.904; H -2.321 2.012 -2.414; O 4.335 -1.940 -2.618; H 4.297 -1.089 -2.126; H 3.612 -1.863 -3.288; O 3.738 0.251 -0.942; H 3.015 -0.372 -0.669; H 3.254 0.927 -1.444; O -0.451 2.840 2.302; H -0.729 3.167 3.171; H 0.014 1.984 2.462; O 2.059 -1.901 -4.202; H 1.506 -2.272 -3.473; H 1.715 -1.007 -4.345; O 3.396 1.554 1.530; H 2.965 2.401 1.283; H 3.637 1.143 0.669; O -2.857 -4.744 1.010; H -2.074 -4.883 0.433; H -3.204 -5.626 1.211; O -3.463 -0.887 -1.889; H -3.601 -1.265 -0.985; H -3.561 0.083 -1.797; O -0.715 1.737 -3.180; H -0.686 0.769 -2.987; H -0.552 1.834 -4.130; O -3.565 -1.981 0.626; H -2.608 -1.825 0.819; H -3.628 -2.955 0.659"}], "run_times": ["a search by a learned potential (OrbMol-v2, with a cheap continuum), with single points by B3LYP-D4 in C-PCM water in PySCF, 2 runs (3 to 22 atoms): 18 to 195 s each on 8 vCPUs (AMD EPYC).", "relaxation of the likeliest forms by B3LYP-D4 in C-PCM water, in PySCF, 4 runs (17 to 22 atoms): 205 to 803 s each on 8 vCPUs (AMD EPYC).", "a search by a learned potential (OrbMol-v2, with a cheap continuum), with single points and forces by B3LYP-D4 in C-PCM water in PySCF (22 atoms): 303 s on 8 vCPUs (AMD EPYC).", "relaxation of the likeliest forms by B3LYP-D4 in C-PCM water, in PySCF (3 atoms): 17 s on 4 vCPUs (AMD EPYC).", "vibrations by B3LYP-D4 in C-PCM water, in PySCF (3 atoms): 5 s on 4 vCPUs (AMD EPYC).", "def2-TZVPD single points in PySCF, in four functionals in SMD water, and in ωB97M-V also in C-PCM and a vacuum, 10 runs (3 to 22 atoms): 11 to 790 s each on 4 vCPUs (AMD EPYC, Intel Xeon).", "vibrations by B3LYP-D4 in C-PCM water, in PySCF, 5 runs (16 to 22 atoms): 174 to 562 s each on 16 vCPUs (AMD EPYC).", "a search of outer waters by a learned potential (OrbMol-v2, with a cheap continuum), 11 runs (53 to 66 atoms): 606 to 1,586 s each on 32 vCPUs (AMD EPYC, Intel Xeon).", "relaxation with outer waters by B3LYP-D4 in C-PCM water, in PySCF, 10 runs (53 to 58 atoms): 677 to 1,452 s each on 16 vCPUs (AMD EPYC, Intel Xeon).", "def2-TZVPD single points in PySCF, in three functionals in SMD water, 2 runs (55 atoms): 1,291 to 1,376 s each on 16 vCPUs (Intel Xeon).", "def2-TZVPD single points in PySCF, in three functionals in SMD water, 8 runs (53 to 58 atoms): 619 to 980 s each on 32 vCPUs (AMD EPYC, Intel Xeon).", "vibrations with outer waters by B3LYP-D4 in C-PCM water, in PySCF, 19 runs (53 to 66 atoms): 1,487 to 5,999 s each on 32 vCPUs (AMD EPYC, Intel Xeon).", "a search by a learned potential (OrbMol-v2, with a cheap continuum), with single points by B3LYP-D4 in C-PCM water in PySCF (17 atoms): 123 s on 16 vCPUs (AMD EPYC).", "a search by a learned potential (OrbMol-v2, with a cheap continuum), with single points and forces by B3LYP-D4 in C-PCM water in PySCF, 2 runs (17 to 33 atoms): 117 to 2,250 s each on 16 vCPUs (AMD EPYC, Intel Xeon).", "relaxation of the likeliest forms by B3LYP-D4 in C-PCM water, in PySCF, 2 runs (33 atoms): 724 to 1,586 s each on 16 vCPUs (AMD EPYC).", "def2-TZVPD single points in PySCF, in four functionals in SMD water, and in ωB97M-V also in C-PCM and a vacuum, 5 runs (27 to 33 atoms): 1,053 to 1,813 s each on 8 vCPUs (AMD EPYC, Intel Xeon).", "vibrations by B3LYP-D4 in C-PCM water, in PySCF, 6 runs (27 to 33 atoms): 786 to 2,230 s each on 32 vCPUs (AMD EPYC, Intel Xeon).", "relaxation with outer waters by B3LYP-D4 in C-PCM water, in PySCF (66 atoms): 2,181 s on 32 vCPUs (Intel Xeon).", "def2-TZVPD single points in PySCF, in three functionals in SMD water (66 atoms): 1,467 s on 60 vCPUs (Intel Xeon)."]}